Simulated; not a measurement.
{"formula": "LaV3O9", "space_group": "C222_1", "property": "Bader charges", "method": {"name": "r²SCAN, with Bader's analysis of the density", "program": "our DFT code", "known_error": "In our tests on over 100 crystals, our DFT code's and VASP's mean charges of an element differed by 0.01 e in the median, and by about 0.3 e at most, in perchlorates, where our DFT code's match a calculation with all the electrons."}, "notes": ["Sites are numbered by element in the order of the structure's list, and are given only where an element's atoms differ by 0.05 e or more.", "A Bader charge is not an oxidation state: in a salt it's usually smaller, and in an alloy it also counts how the atoms share the space.", "Our own script averages the atoms' charges, and gives any maximum of the density on a bond between two like atoms of a non-metal or metalloid to those atoms.", "The remaining notes are on the crystal's structure and ground state.", "In our tests on thirteen oxides of pentavalent V, the gap in r²SCAN was from 13% narrower than the measured one to 30% wider, and more often wider."], "caution": "The crystal's structure or ground state is in some doubt; see the notes after the results.", "values": {"mean_charges_e": {"La": 2.32, "V": 2.29, "O": -1.02}, "charges_of_unlike_sites_e": {"O1": -1.06, "O2": -0.99, "O3": -1.04, "O4": -1.03, "O5": -1.0}, "mean_basin_volumes_Å3": {"La": 18.8, "V": 7.7, "O": 17.9}}, "structure": {"cell": {"a": 9.054, "b": 11.967, "c": 7.758}, "sites": [["La", "4a", 0.1125, 0, 0], ["V", "4a", 0.7482, 0, 0], ["V", "8c", 0.02, 0.3226, 0.4645], ["O", "4b", 0, 0.3672, 0.25], ["O", "8c", 0.0053, 0.186, 0.4776], ["O", "8c", 0.1349, 0.3883, 0.9361], ["O", "8c", 0.1414, 0.0221, 0.6696], ["O", "8c", 0.1799, 0.3704, 0.537]], "relaxed_in": "r²SCAN", "starting_structure": "a calculated one from the Alexandria database"}, "ground_state": {"method": "r²SCAN", "program": "our DFT code", "energy_above_hull_meV_per_atom": 33, "magnetic_order": "none"}, "notes_on_the_results": {"notes": ["The basins leave out 3% of the cell, where the density is under 0.001 electrons per bohr³.", "The remaining notes are on the crystal's structure and ground state.", "Another structure of this formula, one from the Materials Project in space group P2_1/m, lies 19 meV per atom below the crystal."]}, "run_times": {"this_property": ["Our DFT code, r²SCAN single point with Bader charges (26 atoms, 96 k-points): 27 s on 16 vCPUs (AMD EPYC)."]}}